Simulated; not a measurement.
{"formula": "Ba2NdBiO6", "space_group": "C2/m", "property": "Seebeck coefficient against doping and temperature", "of": {"carriers": "electrons"}, "method": {"name": "Boltzmann equation at a constant relaxation time, on r²SCAN's bands with spin–orbit coupling", "program": "VASP 6.6.1 and BoltzTraP2 26.3.1", "known_error": "In our only tests with gaps over 1 eV in r²SCAN, on three oxides and TiCoSb, whose gaps reach 2.2 eV, it fell short of all 14 measured coefficients, typically by a third."}, "notes": ["The bands are VASP's, with its own PAW files, since our DFT code can't give spin–orbit coupling with the PAW files that we made to hold 4f in the core. So their gap without the coupling can differ from the ground state's.", "BoltzTraP2 interpolated the bands from 333 k-points that symmetry leaves distinct, and misses further points near the edges by about 2 meV.", "Each mass is that of one parabolic band with as many electrons and the same conductivity or Seebeck coefficient.", "The values without an axis are for grains of all orientations side by side. In so low a symmetry the axes are the conductivity's principal ones, which are found anew at each doping and temperature.", "While one sign of carrier conducts, the coefficient depends on how the relaxation time changes with energy, and not on its length. The second set of values has scattering in proportion to the density of states, which in doped crystals missed measurements by more, nearly always falling short, and sometimes had the wrong sign.", "Doping only moves the Fermi level in the static crystal's bands, which is crude at 10²¹ per cm³. Phonon drag and polarons are left out, and whether the crystal can be so doped or so heated isn't calculated.", "The remaining notes are on the crystal's structure and ground state.", "Nd is calculated as trivalent, with its 4f electrons held in the core, so their moment and levels are left out. Its PAW file is pslibrary's, regenerated with an added f projector that was set by agreement with VASP.", "The gap in r²SCAN is usually too narrow, but the 4f levels that are left out, above all Pr's and Tb's, can really lie inside a wide gap, and make the real one narrower still.", "The ground state's values with spin–orbit coupling are our DFT code's without it, plus the changes that VASP finds in r²SCAN, since our DFT code can't add it with our PAW files that hold 4f electrons in the core."], "values": {"net_doping_per_cm3": [1e+18, 1e+19, 1e+20, 1e+21], "seebeck_coefficient_microvolt_per_K": {"300 K": [-387, -200, -87, -34], "600 K": [-509, -316, -163, -66], "900 K": [-594, -398, -223, -93]}, "seebeck_coefficient_with_scattering_by_density_of_states_microvolt_per_K": {"300 K": [-332, -149, -13, -2], "600 K": [-421, -227, -65, -10], "900 K": [-484, -288, -114, -21]}, "seebeck_coefficient_by_axis_microvolt_per_K": {"best conducting": {"300 K": [-388, -200, -86, -34], "600 K": [-508, -316, -162, -66], "900 K": [-593, -397, -221, -94]}, "second": {"300 K": [-387, -199, -86, -34], "600 K": [-508, -315, -162, -65], "900 K": [-593, -397, -225, -92]}, "third": {"300 K": [-388, -200, -88, -34], "600 K": [-511, -318, -165, -66], "900 K": [-596, -401, -222, -94]}}, "conductivity_over_relaxation_time_1e18_per_ohm_m_s": {"300 K": [0.064, 0.63, 5.8, 44], "600 K": [0.059, 0.59, 5.5, 42], "900 K": [0.054, 0.54, 5.1, 40]}, "conductivity_over_relaxation_time_by_axis_1e18_per_ohm_m_s": {"best conducting": {"300 K": [0.065, 0.64, 5.9, 45], "600 K": [0.061, 0.6, 5.6, 43], "900 K": [0.055, 0.55, 5.2, 40]}, "second": {"300 K": [0.064, 0.63, 5.8, 44], "600 K": [0.059, 0.59, 5.5, 43], "900 K": [0.054, 0.54, 5.1, 40]}, "third": {"300 K": [0.062, 0.61, 5.6, 43], "600 K": [0.058, 0.57, 5.4, 42], "900 K": [0.053, 0.53, 5.1, 39]}}, "fermi_level_above_the_conduction_band_bottom_eV": {"300 K": [-0.05, 0.02, 0.16, 0.42], "600 K": [-0.16, -0.04, 0.12, 0.41], "900 K": [-0.31, -0.13, 0.08, 0.38]}, "conductivity_mass_in_electron_masses": {"300 K": [0.44, 0.45, 0.49, 0.64], "600 K": [0.47, 0.48, 0.51, 0.66], "900 K": [0.52, 0.52, 0.55, 0.71]}, "seebeck_mass_in_electron_masses": {"300 K": [0.44, 0.45, 0.66, 1.1], "600 K": [0.56, 0.58, 0.74, 1.1], "900 K": [0.73, 0.74, 0.84, 1.1]}, "highest_power_factor_over_relaxation_time_1e10_W_per_m_K2_s": {"300 K": 5.9, "600 K": 20, "900 K": 37}, "doping_at_that_power_factor_per_cm3": {"300 K": 3e+20, "600 K": 5e+20, "900 K": 6e+20}, "seebeck_coefficient_at_that_power_factor_microvolt_per_K": {"300 K": -64, "600 K": -94, "900 K": -120}, "with_a_coefficient_of_at_least_100_microvolt_per_K": {"highest_power_factor_over_relaxation_time_1e10_W_per_m_K2_s": {"300 K": 3.3, "600 K": 20}, "doping_at_that_power_factor_per_cm3": {"300 K": 5e+19, "600 K": 4e+20}, "seebeck_coefficient_at_that_power_factor_microvolt_per_K": {"300 K": -101, "600 K": -100}}, "gap_of_these_bands_eV": 2.56}, "structure": {"cell": {"a": 10.659, "b": 6.169, "c": 6.222, "beta": 125.24}, "sites": [["Ba", "4i", 0.2481, 0, 0.7413], ["Nd", "2a", 0, 0, 0], ["Bi", "2d", 0, 0.5, 0.5], ["O", "4i", 0.2638, 0, 0.1918], ["O", "8j", 0.0395, 0.2604, 0.3042]], "relaxed_in": "r²SCAN", "starting_structure": "a calculated one from the Materials Project"}, "ground_state": {"method": "r²SCAN", "program": "our DFT code", "energy_above_hull_meV_per_atom": 0, "magnetic_order_without_4f_moments": "none"}, "notes_on_the_results": {"notes": ["The bands have a gap of 2.56 eV, against a gap of 2.55 eV without spin–orbit coupling. The 4f electrons of Nd are held in the core. That leaves out their moments, which would scatter the carriers, and their levels, which may lie in the gap and trap them.", "Within 0.3 eV of their bottom, the conduction bands have minima at the zone-boundary point k = (1, 0, 0) (one valley) and at the zone-boundary point k = (0.5, 0.5, −0.5) (2 valleys, 0.16 eV higher). Here k is in the reciprocal axes of the conventional cell. Valleys with a barrier of under 15 meV between them count as one.", "The highest power factor is sought among the dopings of 10¹⁷ to 10²¹ per cm³ that give the coefficient the carriers' own sign, and leave the Fermi level within 0.5 eV of the gap. At 300 and 600 K its coefficient is under 100 μV/K in size, so the carriers' own conduction of heat would leave a poor thermoelectric."]}, "run_times": {"this_property": ["VASP, r²SCAN single point, 2 runs (10 atoms): 64 s (3×3×3 k-mesh, light settings) and 4.3 min (5×5×5 k-mesh) on 4 vCPUs (AMD EPYC).", "VASP, r²SCAN single point with band energies (10 atoms, 60 k-points, bands at 137 k-points): 3.9 min on 16 vCPUs (Intel Xeon).", "VASP, r²SCAN+SOC single point with band energies, 3 runs (10 atoms, 60 k-points): from 13 min (bands at 48 k-points) to 43 min (bands at 257 k-points) on 16 vCPUs (Intel Xeon), summing to 70 min.", "BoltzTraP2, band interpolation and Boltzmann transport (10 atoms, 12 bands, 333 irreducible k-points): 10 s on 4 vCPUs (AMD EPYC).", "BoltzTraP2, band interpolation and search for valleys (10 atoms, 12 bands, 333 irreducible k-points): 6 s on 4 vCPUs (AMD EPYC).", "Together these used 20 vCPU-hours."]}}